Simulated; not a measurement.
{"formula": "InNF", "space_group": "C2/m", "property": "effective masses", "method": {"name": "r²SCAN+rVV10 without spin–orbit coupling or phonons, as the bare bands' conductivity masses, averaged over each edge's carriers at 300 K", "program": "The DFT code and BoltzTraP2 26.3.1", "known_error": "In our tests against HSE06 with spin–orbit coupling, r²SCAN's mean masses were 8% off for the electrons of 12 semiconductors and 13% off for the holes of nine, which were mostly too light."}, "notes": ["The layers lie in the ab plane.", "A carrier's mass is the harmonic mean over directions.", "The distance to the next band is the least at one k-point, among the states within 0.1 eV of the edge.", "Values are capped at 50 mₑ. A heavier mass is only rough, and the interpolation's noise can make it far too light.", "Coordinates of k are in the reciprocal axes of the conventional cell.", "The remaining notes are on the crystal's structure and ground state.", "The gap in r²SCAN+rVV10 is typically 20 to 30% too narrow, by our tests."], "values": {"electron_mass_mₑ": 0.6, "electron_masses_by_direction_mₑ": {"along a": 0.4, "along b": 0.45, "normal to the ab plane": 3.6}, "electron_mass_within_layers_mₑ": 0.42, "electron_density_of_states_mass_mₑ": 1.5, "effective_density_of_conduction_states_at_300_K_per_cm3": 4.6e+19, "conduction_bottom_at": "zone-boundary point k = (0.5, 0.5, 0)", "distance_to_the_next_conduction_band_eV": 0.03, "hole_mass_mₑ": 1.2, "hole_masses_by_direction_mₑ": {"along b": 0.59, "along a": 1.3, "normal to the ab plane": "over 50"}, "hole_mass_within_layers_mₑ": 0.8, "hole_density_of_states_mass_mₑ": 2.3, "effective_density_of_valence_states_at_300_K_per_cm3": 8.9e+19, "valence_top_at": "zone-boundary point k = (1, 0, 0)", "distance_to_the_next_valence_band_eV": 0.09}, "structure": {"cell": {"a": 5.282, "b": 4.841, "c": 9.997, "beta": 102.45}, "sites": [["In", "4i", 0.1299, 0, 0.3362], ["N", "4g", 0, 0.3869, 0], ["F", "4i", 0.2563, 0, 0.5692]], "relaxed_in": "r²SCAN+rVV10", "starting_structure": "a calculated one from the Alexandria database"}, "ground_state": {"method": "r²SCAN+rVV10", "program": "dft", "energy_above_hull_meV_per_atom": 143, "magnetic_order": "none"}, "notes_on_the_results": {"notes": ["Holes, whose edge lies at the zone-boundary point k = (1, 0, 0): 0.59 mₑ along b, 1.26 along a and 63 normal to the ab plane, with a harmonic mean of 1.20. Within the layers the mass runs from 0.59 mₑ along b to 1.26 along a, with a harmonic mean of 0.80. Their density-of-states mass, with all bands and valleys, is 2.33 mₑ. At the edge's own wavevector, the next band lies 0.19 eV lower. Among the states within 0.1 eV of the edge, that vertical distance falls to about 0.09 eV."]}, "run_times": {"this_property": ["r²SCAN+rVV10 single point with band energies (6 atoms, 98 k-points, bands at 140 k-points): 7 s on 4 vCPUs (AMD EPYC).", "r²SCAN+rVV10 single point with band energies, 4 runs (6 atoms, 98 k-points): from 5 s (bands at 266 k-points) to 6 s (bands at 320 k-points) on 16 vCPUs (AMD EPYC), summing to 23 s.", "BoltzTraP2, band interpolation and Boltzmann transport (6 atoms, 4 bands, 656 irreducible k-points): 13 s on 4 vCPUs (AMD EPYC).", "Together these used 7.5 vCPU-minutes."]}}